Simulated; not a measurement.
{"formula": "TiMnFe2", "space_group": "P4/mmm", "property": "plasma frequency and Fermi velocity", "method": {"name": "r²SCAN", "program": "The DFT code and BoltzTraP2 26.3.1", "known_error": "In our tests on 28 metals, its plasma frequencies missed the measured ones by 13% in the median and were mostly too high, most of all in the magnets Fe and FeSn, at 1.7 and 2.6 times the measured."}, "notes": ["BoltzTraP2 interpolated the bands from 343 irreducible k-points. The sums over the Fermi surface are at 300 K, without spin–orbit coupling. The plasma frequency is Drude's, unscreened. All electrons are taken to have one mean free path λ, which isn't calculated. Correlations that make electrons heavier are left out.", "These are the figures of the magnetic order that is given, and can change much with that order.", "The remaining notes are on the crystal's structure and ground state.", "r²SCAN puts the magnetic metals Cr, Fe and Co too low in energy beside many of their compounds, so one that has been made can seem unstable, most of all where that element is among its competing phases.", "r²SCAN can give a metal moments that are too large, or that the real one lacks, and can choose the wrong order."], "values": {"plasma_frequency_eV": 4.04, "rms_fermi_velocity_1e5_m_per_s": 3.02, "resistivity_times_mean_free_path_1e-16_ohm_m2": 10.4, "lowest_plasma_frequency_eV": 3.86, "highest_plasma_frequency_eV": 4.13, "resistivity_times_mean_free_path_along_best_axis_1e-16_ohm_m2": 10.2, "resistivity_times_mean_free_path_along_worst_axis_1e-16_ohm_m2": 11.0, "spin_polarisation_of_current_percent": -16}, "structure": {"cell": {"a": 3.98, "c": 3.33}, "sites": [["Ti", "1a", 0, 0, 0], ["Mn", "1c", 0.5, 0.5, 0], ["Fe", "2e", 0, 0.5, 0.5]], "relaxed_in": "r²SCAN", "starting_structure": "a calculated one from the Alexandria database"}, "ground_state": {"method": "r²SCAN", "program": "dft", "energy_above_hull_meV_per_atom": 124, "magnetic_order": "ferrimagnetic"}, "notes_on_the_results": {"notes": ["The plasma frequency is 4.13 eV in the ab plane and 3.86 along c, with a root mean square of 4.04.", "The resistivity times λ is 10.2 × 10⁻¹⁶ Ω m² in the ab plane and 11.0 along c, with a harmonic mean of 10.4.", "The mean plasma frequency is 2.62 eV for the majority spin and 3.08 eV for the minority spin, which add in squares. In these sums the two spins have 0.09 and 0.81 states per eV and atom, with root-mean-square velocities of 6.07 and 2.43 × 10⁵ m/s. With one relaxation time, the current's spin polarisation is 16%, in favour of the minority spin."]}, "run_times": {"this_property": ["r²SCAN single point with band energies (4 atoms, 3,920 k-points, bands at 140 k-points, spin-polarised): 16 s on 4 vCPUs (AMD EPYC).", "r²SCAN single point with band energies, 2 runs (4 atoms, 3,920 k-points, spin-polarised): 10 s (bands at 343 k-points) and 13 s (bands at 320 k-points) on 16 vCPUs (Intel Xeon).", "BoltzTraP2, band interpolation and Boltzmann transport, 2 runs (4 atoms): 12 s (12 bands, 140 irreducible k-points) and 12 s (13 bands, 343 irreducible k-points) on 4 vCPUs (AMD EPYC).", "Together these used 8.8 vCPU-minutes."]}}